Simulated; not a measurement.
{"formula": "Li3Ni3Sn2", "space_group": "R3m", "property": "orbital make-up of the electronic states", "method": {"name": "r²SCAN, with Löwdin's projections of the states", "program": "our DFT code", "known_error": "In our tests on 61 crystals, our DFT code and VASP agreed within 0.05 eV on a centre and 1 point on a share nine times in ten, but another choice of orbitals often changes a share by 10 to 60% of itself, and typically moves a centre by 0.1 eV, or by 0.3 for an early metal's d and 0.7 for a metal's p."}, "notes": ["Our DFT code projects the states on free atoms' orbitals, made orthogonal by Löwdin's method, and our own script averages over energy, so counts and shares are approximate.", "A shell's centre is the mean energy of the middle 80% of its filled states, over all its element's atoms, and its marks are the means around their 10% and 90% points. Its count includes its share of the bonds, so a formally empty shell has one too.", "Energies are from the Fermi level, and states are counted down to −12 eV, or −17 for Sn 5s and Sn 5p. A shell may have gaps between its marks, so its centre is a mean and needn't be a level. Weight in a distant band can pull a mark far out, and the centre too.", "Densities of states are of both spins, and are converged to about 5%, except beside narrow peaks and in dips. Those at the Fermi level are averaged over about 0.1 eV, so beside a steep edge they take in its tail.", "The rest of the states lies in shells that aren't named, such as most elements' outer s, or in no orbital, as between the atoms. Most metals' empty p shells aren't projected on, so their neighbours' counts and shares take in part of that weight.", "These states are calculated without spin–orbit coupling, which would split Sn 5p."], "structure": {"cell": {"a": 4.257, "c": 20.88}, "sites": [["Li", "3a", 0, 0, 0], ["Li", "3a", 0, 0, 0.1265], ["Li", "3a", 0, 0, 0.5008], ["Ni", "3a", 0, 0, 0.3743], ["Ni", "3a", 0, 0, 0.6242], ["Ni", "3a", 0, 0, 0.8777], ["Sn", "3a", 0, 0, 0.2532], ["Sn", "3a", 0, 0, 0.748]], "relaxed_in": "r²SCAN", "starting_structure": "a calculated one from the Alexandria database"}, "values": {"filled_shells": {"Ni 3d": {"electrons_per_atom": 9.0, "centre_eV": -1.74, "lower_mark_eV": -2.9, "upper_mark_eV": -0.9}, "Sn 5s": {"electrons_per_atom": 1.5, "centre_eV": -8.17, "lower_mark_eV": -9.5, "upper_mark_eV": -4.4}, "Sn 5p": {"electrons_per_atom": 3.5, "centre_eV": -3.27, "lower_mark_eV": -5.1, "upper_mark_eV": -1.0}}, "states_at_the_fermi_level_per_eV_per_atom": 0.42, "mean_states_per_eV_per_atom_in_ranges_from_the_fermi_level": {"−1.5 to 0 eV": 1.05, "−0.3 to 0 eV": 0.31, "0 to 0.3 eV": 0.45, "0 to 1.5 eV": 0.32}, "shares_at_the_fermi_level_percent": {"Ni 3d": 58, "Sn 5p": 28, "Sn 5s": 2, "the rest": 11}, "states_at_the_fermi_level_per_eV_per_atom_of_its_element": {"Ni 3d": 0.66, "Sn 5s": 0.038, "Sn 5p": 0.47}}, "ground_state": {"method": "r²SCAN", "program": "our DFT code", "energy_above_hull_meV_per_atom": 15, "magnetic_order": "none"}, "notes_on_the_results": {"notes": ["Within 1.5 eV of the Fermi level the density of states, per eV and atom and averaged over about 0.1 eV, is highest (3.13) at −1.45 eV. It stays above half of that from −1.93 to −1.18 eV, which reaches beyond those 1.5 eV. Within 1.5 eV of the Fermi level it is lowest (0.20) at the upper end of that range."]}, "run_times": {"this_property": ["Our DFT code, r²SCAN single point with density of states (8 atoms, 10×10×10 k-mesh, 18×18×18 k-mesh for the density of states): 59 s on 16 vCPUs (Intel Xeon)."]}}